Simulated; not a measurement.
{"formula": "Cr2PaSbO8", "space_group": "I-4m2", "property": "electric field gradients and quadrupole couplings", "method": {"name": "r²SCAN+U (U = 1 eV on Cr)", "program": "dft", "known_error": "In our tests on 74 crystals, none a known magnet or with a U, 83 quadrupole couplings lay typically 10% from the measured ones, but small ones can be far off, and in four salts with nearly degenerate d orbitals Fe's Mössbauer splittings were mostly 1.6 to 3 times too large."}, "notes": ["The gradients are for atoms at rest. Vzz is the tensor's principal value of largest size. A coupling is the size of eQVzz/h, for the isotope's tabulated quadrupole moment Q (Stone, IAEA, INDC(NDS)-0833, 2021). A site's number counts its element's sites in the structure's order.", "Spin–orbit coupling is left out, which can move the gradients at and beside Pa and Sb. In our tests it moved some heavy elements' by next to nothing, and Bi's in Bi₂Se₃ by over half.", "The gradients are those of the magnetic state, whose order, uneven filling of the orbitals or slight distortion can give a site a gradient or an asymmetry that the structure's symmetry forbids. Where it makes a site's atoms differ, the largest is given. An NQR line leaves out the hyperfine field of that order, which would split it.", "The remaining notes are on the crystal's structure and ground state.", "Few compounds of Pa have been made, so a missing competing phase is likelier than usual.", "r²SCAN+U can choose the wrong magnetic order, or give one to a crystal that really has none."], "caution": "Some of these results are doubtful; see the notes after them.", "values": {"sites": {"Cr1": {"Vzz_1e21_V_per_m2": -9.12, "asymmetry": 0.0, "isotope": "53Cr", "quadrupole_coupling_size_MHz": 33.1, "highest_NQR_line_MHz": 16.5}, "Cr2": {"Vzz_1e21_V_per_m2": -5.82, "asymmetry": 0.0, "isotope": "53Cr", "quadrupole_coupling_size_MHz": 21.1, "highest_NQR_line_MHz": 10.6}, "Pa": {"Vzz_1e21_V_per_m2": null}, "Sb": {"Vzz_1e21_V_per_m2": 4.57, "asymmetry": 0.0, "Vzz_axis": "along c", "isotope": "121Sb", "quadrupole_coupling_size_MHz": 60.0, "highest_NQR_line_MHz": 18.0}, "O1": {"Vzz_1e21_V_per_m2": 4.74, "asymmetry": 0.9, "isotope": "17O", "quadrupole_coupling_size_MHz": 2.93, "highest_NQR_line_MHz": 0.789}, "O2": {"Vzz_1e21_V_per_m2": 3.97, "asymmetry": 0.95, "isotope": "17O", "quadrupole_coupling_size_MHz": 2.46, "highest_NQR_line_MHz": 0.656}}}, "structure": {"cell": {"a": 7.04, "c": 6.468}, "sites": [["Cr", "2a", 0, 0, 0], ["Cr", "2c", 0, 0.5, 0.25], ["Pa", "2b", 0, 0, 0.5], ["Sb", "2d", 0, 0.5, 0.75], ["O", "8i", 0.18, 0, 0.1907], ["O", "8i", 0.3126, 0, 0.5692]], "relaxed_in": "r²SCAN+U (U = 1 eV on Cr)", "starting_structure": "a calculated one from the Alexandria database"}, "ground_state": {"method": "r²SCAN+U", "program": "dft", "energy_above_hull_meV_per_atom": 324, "magnetic_order": "ferromagnetic", "kind_of_order_is_decided_in_this_method": false}, "notes_on_the_results": {"notes": ["In 10²¹ V/m², Vzz comes out as +5.65 (asymmetry 0.00) at Pa. That isn't given as a value, since the f shell may be partly filled, and this calculation can't be relied on for which of its orbitals are filled.", "By Löwdin's projections, Sb's p orbital along the axis of Vzz holds 0.51 electrons, and the two across it 0.51 each on average. These counts move charge from anions to cations, so they compare only between sites with like neighbours, and to about 0.03 electron. In our tests an imbalance of under 0.2 electron followed the gradient poorly.", "Where the asymmetry is near 1, Vzz's sign and axis say little.", "The remaining notes are on the crystal's structure and ground state.", "The magnetic order is undecided, since the lowest states are too close to rank with confidence.", "The gap depends on the order: in r²SCAN+U and on the same k-points, another state, with opposed spins and no net moment, has a gap that is 0.20 eV wider.", "The electrons with a U may settle in several states, and this is the lowest that a search found in this cell.", "In our tests on oxides of tetravalent or pentavalent Cr, so narrow a gap in r²SCAN with a U was typically a quarter of HSE06's. So it may be several times too narrow, though the only one that we could set against measurement was too wide."]}, "run_times": {"this_property": ["r²SCAN+U single point with electric field gradients (12 atoms, 256 k-points, spin-polarised): 80 s on 4 vCPUs (Intel Xeon).", "r²SCAN+U single point (12 atoms, 256 k-points, spin-polarised): 98 s on 4 vCPUs (Intel Xeon).", "Together these used 12 vCPU-minutes."]}}